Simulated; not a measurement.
{"formula": "ScRh3P2", "space_group": "C2/m", "property": "relaxed structure and formation energy", "method": {"name": "r²SCAN", "program": "dft", "known_error": "On compounds other than oxides and halides in our tests, it missed measured formation enthalpies by 0.06 eV per atom and volumes by 1.6% on average. Its competing phases and elements may have used any of our builds. Put on one zero, their energies agreed within 0.13 meV per atom in nine of ten, but about one magnetic run in fifty ended in another state."}, "notes": ["A learned potential took the relaxation's first steps, and DFT finished it. No distortion of lower symmetry was looked for, except any that an order of spins or orbitals brings, so the crystal may be unstable against one.", "The hull is built from a list of measured and predicted phases of these elements, in the same method. Most of those were relaxed by a learned potential and then loosely by DFT, which in a few left the potential's cell as it was.", "In our tests the cohesive energies of 22 transition metals missed by 0.4 eV per atom on average, and a compound carries its elements' errors in proportion.", "The states at the Fermi level are averaged over about 0.1 eV.", "A label such as Sc1 counts that element's sites, in the structure's order.", "The formation energy is relative to hcp Sc (ferromagnetic in r²SCAN, unlike the real metal; the moments lower that metal by about 40 meV per Sc atom), fcc Rh and black P (measured enthalpies usually start from red P or else from white P, which lies higher).", "Our list of phases has no other structure of this formula, so none was compared."], "structure": {"cell": {"a": 15.561, "b": 3.78, "c": 9.429, "beta": 107.78}, "sites": [["Sc", "2a", 0, 0, 0], ["Sc", "4i", 0.1526, 0, 0.6889], ["Rh", "2d", 0, 0.5, 0.5], ["Rh", "4i", 0.0357, 0, 0.3179], ["Rh", "4i", 0.2215, 0, 0.3909], ["Rh", "4i", 0.3207, 0, 0.0495], ["Rh", "4i", 0.3793, 0, 0.8019], ["P", "4i", 0.1961, 0, 0.1314], ["P", "4i", 0.3626, 0, 0.5466], ["P", "4i", 0.456, 0, 0.2199]], "relaxed_in": "r²SCAN", "before_relaxation": {"source": "a calculated one from the Alexandria database", "space_group": "C2/m", "cell": {"a": 15.693, "b": 3.804, "c": 9.491, "beta": 107.95}, "sites": [["Sc", "2a", 0, 0, 0], ["Sc", "4i", 0.1521, 0, 0.6862], ["Rh", "2d", 0, 0.5, 0.5], ["Rh", "4i", 0.0353, 0, 0.3179], ["Rh", "4i", 0.2215, 0, 0.3903], ["Rh", "4i", 0.3202, 0, 0.0488], ["Rh", "4i", 0.3802, 0, 0.8033], ["P", "4i", 0.1954, 0, 0.1305], ["P", "4i", 0.3627, 0, 0.5472], ["P", "4i", 0.4553, 0, 0.2202]]}}, "values": {"formation_energy_eV_per_atom": -1.074, "energy_above_hull_meV_per_atom": 46, "cohesive_energy_eV_per_atom": 5.59, "band_gap_eV": 0.0, "states_at_fermi_level_per_eV_per_atom": 0.28, "unenhanced_sommerfeld_coefficient_mJ_per_K2_per_mol_of_atoms": 0.67, "density_g_per_cm3": 7.84, "volume_Å3_per_atom": 14.67, "magnetic_order": "none", "dimensions_of_bonding": 3, "is_polar": false, "nearest_neighbours_Å": {"Rh–P": 2.22, "Sc–P": 2.84, "Sc–Rh": 2.88}, "neighbours": {"Sc1": "6 Rh (2 at 2.88 and 4 at 2.91 Å) and 6 P (2 at 2.92 and 4 at 3.03 Å) [ScP₆ octahedron, angles 77 to 103°]", "Sc2": "6 P (2 at 2.84, 2 at 2.87 and 2 at 3.09 Å) and 10 Rh at 2.91 to 3.42 Å [ScP₆ trigonal prism]", "Rh1": "4 P (2 at 2.31 and 2 at 2.52 Å), 4 Rh at 2.72 Å and 4 Sc at 3.13 Å", "Rh2": "4 P (2 at 2.29 and 2 at 2.54 Å), 5 Rh (2 at 2.72, 2 at 2.74 and 1 at 2.76 Å) and 3 Sc (1 at 2.88, 1 at 2.91 and 1 at 3.42 Å)", "Rh3": "4 P (1 at 2.24, 1 at 2.36 and 2 at 2.47 Å), 5 Rh (2 at 2.73 and 3 at 2.76 Å) and 3 Sc (2 at 2.98 and 1 at 3.30 Å) [RhP₄ tetrahedron, uneven bonds, angles 100 to 120°]", "Rh4": "4 P (1 at 2.22, 1 at 2.29 and 2 at 2.51 Å), 3 Rh (1 at 2.75 and 2 at 2.83 Å) and 2 Sc at 3.03 Å [RhP₄ tetrahedron, uneven bonds, angles 98 to 118°]", "Rh5": "4 P (1 at 2.34, 2 at 2.41 and 1 at 2.63 Å), 5 Rh (2 at 2.74, 1 at 2.75 and 2 at 2.76 Å) and 3 Sc (2 at 2.91 and 1 at 3.36 Å)", "P1": "6 Rh at 2.29 to 2.51 Å and 3 Sc (1 at 2.92 and 2 at 3.09 Å)", "P2": "7 Rh at 2.24 to 2.54 Å and 2 Sc at 2.87 Å", "P3": "5 Rh at 2.22 to 2.63 Å and 4 Sc (2 at 2.84 and 2 at 3.03 Å)"}, "shortest_distances_of_other_pairs_Å": {"Sc–Sc": 3.78}, "lowest_mixture_of_other_formulas": [{"formula": "Rh2P", "space_group": "Fm-3m", "share_of_atoms": 0.5, "formation_energy_eV_per_atom": -0.844, "structure_is_from": "the Materials Project"}, {"formula": "ScRhP", "space_group": "Pnma", "share_of_atoms": 0.5, "formation_energy_eV_per_atom": -1.396, "structure_is_by_analogy": true}], "energy_above_that_mixture_meV_per_atom": 46}, "notes_on_the_results": {"notes": ["Through its 6 P, Sc1 shares edges with 4 Sc and 10 Rh, and corners with 8 Sc (Sc–P–Sc 139 to 154°) and 12 Rh. Through its 6 P, Sc2 shares faces with 2 Sc, edges with 1 Sc and 11 Rh, and corners with 4 Sc (Sc–P–Sc 139 to 154°) and 14 Rh. Through its 4 P, each Rh shares edges with 3 to 5 Sc and 3 to 7 Rh, and corners with 3 to 6 Sc and 6 to 13 Rh (Rh–P–Rh 98 to 144°).", "No lower state came from starting with parallel spins.", "Its electrons could fill whole bands, but these overlap the next by at least 1.03 eV."]}, "run_times": {"relaxation_and_ground_state": ["The learned potential PET-MAD, first guess at the structure, which DFT may not use (18 atoms): 12 s on 4 vCPUs (Intel Xeon).", "r²SCAN single point (18 atoms, 36 k-points, spin-polarised): 30 s on 4 vCPUs (Intel Xeon).", "r²SCAN single point, 4 runs (18 atoms): from 8 s (120 k-points, light settings) to 47 s (392 k-points) on 16 vCPUs (Intel Xeon), summing to 90 s.", "r²SCAN relaxation (18 atoms, 144 k-points, 6 steps): 39 s on 16 vCPUs (Intel Xeon).", "r²SCAN single point with band energies (18 atoms, 192 k-points, bands at 268 k-points): 42 s on 16 vCPUs (Intel Xeon).", "Together these used 48 vCPU-minutes."]}}